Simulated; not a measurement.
{"formula": "Sc6NiGe2", "space_group": "P-62m", "property": "magnetic moments under pressure", "method": {"name": "r²SCAN, from cells of slightly less and more volume with the shape and atoms relaxed, at 0 K", "program": "dft", "known_error": "In our tests of r²SCAN on three strongly magnetic metals, the net moment's fall with pressure was within 12% of the measured one in two of them, but three times too small in YFe₂, and in 29 crystals whose d ln m/d ln V was 1 or more, another meta-GGA found no magnetic order in half, and typically differed by a factor of two in the rest."}, "notes": ["The remaining notes are on the crystal's structure and ground state.", "r²SCAN can give a metal moments that are too large, or that the real one lacks, and can choose the wrong order."], "structure": {"cell": {"a": 7.433, "c": 3.782}, "sites": [["Sc", "3f", 0.4059, 0, 0], ["Sc", "3g", 0.7512, 0, 0.5], ["Ni", "1a", 0, 0, 0], ["Ge", "2d", "1/3", "2/3", 0.5]], "relaxed_in": "r²SCAN", "starting_structure": "a calculated one from the Open Quantum Materials Database"}, "values": {"log_moment_slope_with_log_volume": -0.19, "hydrostatic_bulk_modulus_GPa": 84.2}, "ground_state": {"method": "r²SCAN", "program": "dft", "energy_above_hull_meV_per_atom": 43, "magnetic_order": "ferromagnetic"}, "notes_on_the_results": {"notes": ["With 2% less and more volume (steps of 0.02 in ln V), and the shape and atoms relaxed, in the same magnetic order, the pressure changes by +1.75 and −1.62 GPa, which is a bulk modulus of 84.2 GPa. Each 1% of volume changes a by 0.26% and c by 0.49%.", "The integral of the spin density's size, which is 0.44 μB per atom, changes by +0.35% when squeezed and by −0.39% when stretched, so d ln m/d ln V is −0.19. The net moment changes by +0.018 and −0.026 μB per formula unit."]}, "run_times": {"this_property": ["r²SCAN relaxation in a fixed cell, 7 runs (9 atoms, 637 k-points, spin-polarised): from 16 s (2 steps) to 87 s (3 steps) on 16 vCPUs, summing to 5.4 min."]}}